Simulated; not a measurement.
{"formula": "Na2UPu2S6", "space_group": "C2/m", "property": "orbital make-up of the electronic states", "method": {"name": "r²SCAN+rVV10, with Löwdin's projections of the states", "program": "our DFT code", "known_error": "In our tests on 61 crystals, our DFT code and VASP agreed within 0.05 eV on a centre and 1 point on a share nine times in ten, but another choice of orbitals often changes a share by 10 to 60% of itself, and typically moves a centre by 0.1 eV, or by 0.3 for an early metal's d and 0.7 for a metal's p."}, "notes": ["Our DFT code projects the states on free atoms' orbitals, made orthogonal by Löwdin's method, and our own script averages over energy, so counts and shares are approximate.", "A shell's centre is the mean energy of the middle 80% of its filled states, over all its element's atoms, and its marks are the means around their 10% and 90% points. Its count includes its share of the bonds, so a formally empty shell has one too.", "In reality the 5f states of U and Pu are much changed by spin–orbit coupling and by correlation, which are left out, so their figures are only a rough guide.", "The shares of the highest filled and the lowest empty state are means over any states that are degenerate with them. Those within 0.3 eV can differ, since a flatter band nearby can outweigh that state.", "The rest of the states lies in shells that aren't named, such as most elements' outer s, or in no orbital, as between the atoms. Most metals' empty p shells aren't projected on, so their neighbours' counts and shares take in part of that weight.", "The d shells of U and Pu are wide enough to take in part of the neighbours' states, so their weight in the filled states can be too high.", "The remaining notes are on the crystal's structure and ground state.", "A partly filled 5f shell has several states in r²SCAN, and a calculation can end in one that is up to 0.1 eV per atom above the lowest, with another gap and another ranking of the magnetic orders.", "The ground state's moments on uranium and plutonium are the spins alone, without the orbital moments that spin–orbit coupling brings. The real moments on uranium and plutonium, and their order, may be quite different, or they may vanish.", "r²SCAN puts the filled 5f levels of uranium and plutonium too high and the empty ones too low, so the real gap may be much wider than r²SCAN's.", "r²SCAN+rVV10 can choose the wrong magnetic order, or give one to a crystal that really has none."], "caution": "The crystal's structure or ground state is in some doubt; see the notes after the results.", "values": {"filled_shells": {"U 6d": {"electrons_per_atom": 2.3, "centre_eV": null, "lower_mark_eV": null, "upper_mark_eV": -2.7}, "U 5f": {"electrons_per_atom": 2.8, "centre_eV": -1.28, "lower_mark_eV": -3.0, "upper_mark_eV": -0.2}, "Pu 6d": {"electrons_per_atom": 2.0, "centre_eV": null, "lower_mark_eV": null, "upper_mark_eV": -2.5}, "Pu 5f": {"electrons_per_atom": 5.3, "centre_eV": -0.98, "lower_mark_eV": -2.5, "upper_mark_eV": -0.5}, "S 3p": {"electrons_per_atom": 4.6, "centre_eV": -3.24, "lower_mark_eV": -4.4, "upper_mark_eV": -2.3}}, "shares_within_0.3_eV_of_the_valence_band_top_percent": {"U 5f": 49, "Pu 5f": 30, "S 3p": 13, "Pu 6d": 6, "U 6d": 1, "the rest": 2}, "shares_within_0.3_eV_of_the_conduction_band_bottom_percent": {"Pu 5f": 54, "U 5f": 34, "S 3p": 5, "Pu 6d": 4, "U 6d": 1, "the rest": 2}, "shares_of_the_highest_filled_state_percent": {"U 5f": 47, "Pu 5f": 27, "S 3p": 19, "Pu 6d": 4, "U 6d": 1, "the rest": 2}, "shares_of_the_lowest_empty_state_percent": {"Pu 5f": 65, "U 5f": 31, "S 3p": 2, "Pu 6d": 1, "the rest": 2}, "other_spins_edge_below_the_valence_band_top_eV": 2.06, "other_spins_edge_above_the_conduction_band_bottom_eV": 0.92, "top_and_bottom_have_opposite_spins": false}, "structure": {"cell": {"a": 7.059, "b": 12.153, "c": 6.864, "beta": 109.84}, "sites": [["Na", "4g", 0, 0.1698, 0], ["U", "2c", 0, 0, 0.5], ["Pu", "4h", 0, 0.3364, 0.5], ["S", "4i", 0.2461, 0, 0.2706], ["S", "8j", 0.2355, 0.1644, 0.7251]], "relaxed_in": "r²SCAN+rVV10", "starting_structure": "a calculated one from the Alexandria database"}, "ground_state": {"method": "r²SCAN+rVV10", "program": "our DFT code", "energy_above_hull_meV_per_atom": 63, "magnetic_order": "ferromagnetic", "kind_of_order_is_decided_in_this_method": false}, "notes_on_the_results": {"notes": ["Part of U 6d lies far down, among the s bands, which pull its lower mark down to −13.0 eV, and can pull its centre too, which comes out at −5.10 eV, so neither is given as a value.", "Part of Pu 6d lies far down, among the s bands, which pull its lower mark down to −13.0 eV, and can pull its centre too, which comes out at −5.24 eV, so neither is given as a value.", "Energies are from the valence-band top, and states are counted down to −12 eV, or −17 for U 6d, Pu 6d and S 3p. A shell may have gaps between its marks, so its centre is a mean and needn't be a level. Weight in a distant band can pull a mark far out, and the centre too.", "The remaining notes are on the crystal's structure and ground state.", "The magnetic order is undecided, since the lowest states are too close to rank with confidence.", "The gap depends on the order: in r²SCAN+rVV10 and on the same k-points, another state, with opposed spins and no net moment, has a gap that is 0.50 eV wider."]}, "run_times": {"this_property": ["Our DFT code, r²SCAN+rVV10 single point with density of states, 2 runs (11 atoms, 900-point k-mesh for the density of states, spin-polarised): 5.1 min (7×7×7 k-mesh) and 8.6 min (5×5×5 k-mesh) on 16 vCPUs (Intel Xeon)."]}}